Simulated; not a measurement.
{"formula": "HfPt6Sb", "space_group": "P4/mmm", "property": "Mössbauer parameters", "of": {"nucleus": "121Sb"}, "method": {"name": "r²SCAN", "program": "dft", "known_error": "In our tests its isomer shifts missed 16 measured ones by 0.5 mm/s on average, and its quadrupole couplings missed 83 measured ones of various elements, three of them Sb's, by 10% in the median."}, "notes": ["The parameters are for atoms at rest. Velocities are for the γ ray of 37.13 keV. The coupling is eQVzz, for the ground level's tabulated quadrupole moment Q of −543 mb (Stone, IAEA, INDC(NDS)-0833, 2021).", "The isomer shift is against InSb, from the density at the nucleus by a straight line that is fitted to the measured shifts of 16 sites. In our tests that line put InSb itself at +0.47 mm/s, and not at zero. How well it ranks similar crystals hasn't been tested.", "Spin–orbit coupling is left out, which can move the gradients at and beside Hf, Pt and Sb. In our tests it moved some heavy elements' by next to nothing, and Bi's in Bi₂Se₃ by over half."], "structure": {"cell": {"a": 4.02, "c": 8.117}, "sites": [["Hf", "1a", 0, 0, 0], ["Pt", "1c", 0.5, 0.5, 0], ["Pt", "1d", 0.5, 0.5, 0.5], ["Pt", "4i", 0, 0.5, 0.2421], ["Sb", "1b", 0, 0, 0.5]], "relaxed_in": "r²SCAN", "starting_structure": "a calculated one from the Alexandria database"}, "values": {"sites": {"Sb": {"isomer_shift_mm_per_s": 0.93, "quadrupole_coupling_mm_per_s": -2.16, "Vzz_1e21_V_per_m2": 4.92, "asymmetry": 0, "Vzz_axis": "along c"}}}, "ground_state": {"method": "r²SCAN", "program": "dft", "energy_above_hull_meV_per_atom": 74, "magnetic_order": "none"}, "notes_on_the_results": {"notes": ["By Löwdin's projections, Sb's valence shell holds 1.66 s and 3.22 p electrons, of which the p orbital along the axis of Vzz holds 1.06 electrons, and the two across it 1.08 each on average. These counts move charge from anions to cations, so they compare only between sites with like neighbours, and to about 0.03 electron. In our tests an imbalance of under 0.2 electron followed the gradient poorly. In a few test crystals an s electron was worth about −19 mm/s of shift, and a p electron +1."]}, "run_times": {"this_property": ["r²SCAN single point with electric field gradients (8 atoms, 2,800 k-points): 17 s on 16 vCPUs (AMD EPYC).", "r²SCAN single point with electric field gradients (8 atoms, 1,440 k-points): 74 s on 4 vCPUs (Intel Xeon).", "r²SCAN single point (8 atoms, 648 k-points): 27 s on 4 vCPUs (AMD EPYC).", "Together these used 11 vCPU-minutes."]}}